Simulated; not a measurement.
{"formula": "Na2MnSe3", "space_group": "C2/m", "property": "relaxed structure and formation energy", "method": {"name": "r²SCAN", "program": "dft", "known_error": "On compounds other than oxides and halides in our tests, it missed measured formation enthalpies by 0.06 eV per atom and volumes by 1.6% on average. Its competing phases and elements may have used any of our builds. Put on one zero, their energies agreed within 0.13 meV per atom in nine of ten, but about one magnetic run in fifty ended in another state."}, "notes": ["A learned potential took the relaxation's first steps, and DFT finished it. No distortion of lower symmetry was looked for, except any that an order of spins or orbitals brings, so the crystal may be unstable against one.", "The hull is built from a list of measured and predicted phases of these elements, in the same method. Most of those were relaxed by a learned potential and then loosely by DFT, which in a few left the potential's cell as it was.", "In our tests the cohesive energies of 22 transition metals missed by 0.4 eV per atom on average, and a compound carries its elements' errors in proportion.", "A label such as Na1 counts that element's sites, in the structure's order.", "Our list of phases has no other structure of this formula, so none was compared.", "r²SCAN can choose the wrong magnetic order, or give one to a crystal that really has none."], "caution": "Some of these results are doubtful; see the notes after them.", "values": {"formation_energy_eV_per_atom": -0.99, "energy_above_hull_meV_per_atom": 13, "cohesive_energy_eV_per_atom": 3.15, "band_gap_eV": 0.6, "gap_is_direct": false, "least_direct_gap_eV": 0.82, "density_g_per_cm3": 4.25, "volume_Å3_per_atom": 21.99, "magnetic_order": "antiferromagnetic", "kind_of_order_is_decided_in_this_method": true, "net_moment_μB_per_formula_unit": 0.0, "dimensions_of_bonding": 3, "is_polar": false, "nearest_neighbours_Å": {"Mn–Se": 2.51, "Na–Se": 2.81}, "neighbours": {"Na1": "6 Se (2 at 2.81 and 4 at 3.11 Å) [NaSe₆ octahedron, uneven bonds, angles 76 to 104°]", "Na2": "6 Se (2 at 2.89 and 4 at 2.90 Å) [NaSe₆ octahedron, angles 81 to 99°]", "Na3": "6 Se (2 at 2.86, 2 at 3.00 and 2 at 3.16 Å) [NaSe₆ octahedron, uneven bonds, angles 74 to 107°]", "Mn": "6 Se (2 at 2.51, 2 at 2.52 and 2 at 2.54 Å) [MnSe₆ octahedron, angles 80 to 97°]", "Se1": "2 Mn at 2.54 Å (100° apart) and 4 Na (1 at 2.81, 1 at 2.89 and 2 at 3.00 Å)", "Se2": "2 Mn at 2.51 and 2.52 Å (100° apart) and 4 Na at 2.86 to 3.16 Å"}, "shortest_distances_of_other_pairs_Å": {"Na–Na": 3.56, "Mn–Mn": 3.85, "Na–Mn": 3.86}, "lowest_mixture_of_other_formulas": [{"formula": "NaMnSe2", "space_group": "R-3m", "share_of_atoms": 0.667, "formation_energy_eV_per_atom": -1.007, "structure_is_by_analogy": true}, {"formula": "Na2Se2", "space_group": "P6_3/mmc", "share_of_atoms": 0.333, "formation_energy_eV_per_atom": -0.997, "structure_is_from": "the Materials Project"}], "energy_above_that_mixture_meV_per_atom": 13}, "structure": {"cell": {"a": 6.692, "b": 11.614, "c": 7.17, "beta": 108.77}, "sites": [["Na", "2a", 0, 0, 0], ["Na", "2d", 0, 0.5, 0.5], ["Na", "4g", 0, 0.3466, 0], ["Mn", "4h", 0, 0.1677, 0.5], ["Se", "4i", 0.1944, 0, 0.7067], ["Se", "8j", 0.24, 0.1896, 0.2938]], "relaxed_in": "r²SCAN", "before_relaxation": {"source": "a calculated one from the Alexandria database", "space_group": "C2/m", "cell": {"a": 6.732, "b": 11.705, "c": 7.246, "beta": 108.81}, "sites": [["Na", "2a", 0, 0, 0], ["Na", "2d", 0, 0.5, 0.5], ["Na", "4g", 0, 0.3467, 0], ["Mn", "4h", 0, 0.1677, 0.5], ["Se", "4i", 0.1911, 0, 0.7041], ["Se", "8j", 0.2395, 0.1908, 0.2967]]}}, "notes_on_the_results": {"notes": ["Through their 6 Se, Na1 and Na3 each share edges with 8 Na and 4 Mn, and corners with 2 Na (Na–Se–Na 164°) and 4 Mn. Through its 6 Se, Na2 shares edges with 6 Na and 6 Mn, and corners with 6 Na (Na–Se–Na 164°). Through its 6 Se, Mn shares edges with 9 Na and 3 Mn, and corners with 6 Na.", "The formation energy is relative to bcc Na, antiferromagnetic δ-Mn (lower in r²SCAN than its usual form) and trigonal Se.", "The relaxed crystal is itself among the listed phases, one from Alexandria.", "The band gap is indirect, from Γ to the zone-boundary point k = (0, 1, 0.5). The least direct gap lies at the zone-boundary point k = (0.5, 0.5, 0). Here k is in the reciprocal axes of the conventional cell.", "Without a U, the gap in r²SCAN of a compound with moments on an open d shell can be several times too narrow."]}, "run_times": {"relaxation_and_ground_state": ["The learned potential PET-OMat, first guess at the structure, which DFT may not use (12 atoms): 12 s on 4 vCPUs (AMD EPYC).", "r²SCAN single point, 4 runs (12 atoms, spin-polarised): from 28 s (36 k-points) to 47 s (80 k-points, light settings) on 4 vCPUs (Intel Xeon), summing to 2.3 min.", "r²SCAN single point, 14 runs (spin-polarised): from 10 s (24 atoms, 48 k-points, light settings) to 31 s (12 atoms, 160 k-points) on 16 vCPUs, summing to 4.7 min.", "r²SCAN relaxation, 2 runs (12 atoms, 80 k-points, spin-polarised): 17 s (5 steps) and 18 s (4 steps) on 16 vCPUs (Intel Xeon).", "r²SCAN single point with band energies, 3 runs (12 atoms, 160 k-points, spin-polarised): from 40 s (bands at 45 k-points) to 56 s (bands at 150 k-points) on 16 vCPUs (Intel Xeon), summing to 2.5 min.", "Together these used 2.2 vCPU-hours."]}}